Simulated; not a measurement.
{"formula": "Ba2InBiO", "space_group": "P2_1/m", "property": "effective masses", "method": {"name": "r²SCAN+rVV10 without spin–orbit coupling or phonons, as the bare bands' conductivity masses, averaged over each edge's carriers at 300 K", "program": "The DFT code and BoltzTraP2 26.3.1", "known_error": "In our tests against HSE06 with spin–orbit coupling, r²SCAN's mean masses were 8% off for the electrons of 12 semiconductors and 13% off for the holes of nine, which were mostly too light."}, "notes": ["A carrier's mass is the harmonic mean over directions.", "The distance to the next band is the least at one k-point, among the states within 0.1 eV of the edge.", "Spin–orbit coupling on its heavy atoms can change the masses markedly.", "Coordinates of k are in the reciprocal axes of the conventional cell.", "The remaining notes are on the crystal's structure and ground state.", "Without spin–orbit coupling, the gap in r²SCAN+rVV10 of a compound of Pb, Bi or Po can be far wider than the real one, as it is in PbTe and Bi₂Te₃."], "values": {"electron_mass_mₑ": 0.18, "electron_masses_by_direction_mₑ": {"along b": 0.11, "at 16° from [10−1]": 0.15, "at 5° from [101]": 0.82}, "electron_density_of_states_mass_mₑ": 0.22, "effective_density_of_conduction_states_at_300_K_per_cm3": 2.6e+18, "conduction_bottom_at": "zone-boundary point k = (0.5, 0, −0.5)", "distance_to_the_next_conduction_band_eV": 0.49, "hole_mass_mₑ": 0.5, "hole_masses_by_direction_mₑ": {"along b": 0.35, "at 16° from the normal to the bc plane": 0.39, "at 16° from c": 1.7}, "hole_density_of_states_mass_mₑ": 1.3, "effective_density_of_valence_states_at_300_K_per_cm3": 3.6e+19, "valence_top_at": "near k = (0.47, 0.11, 0.07)", "distance_to_the_next_valence_band_eV": 0.78}, "structure": {"cell": {"a": 7.121, "b": 4.628, "c": 10.304, "beta": 104.8}, "sites": [["Ba", "2e", 0.1783, 0.25, 0.3962], ["Ba", "2e", 0.7046, 0.25, 0.9092], ["In", "2e", 0.6467, 0.25, 0.3309], ["Bi", "2e", 0.1771, 0.25, 0.7964], ["O", "2e", 0.3469, 0.25, 0.2157]], "relaxed_in": "r²SCAN+rVV10", "starting_structure": "a calculated one from the Alexandria database"}, "ground_state": {"method": "r²SCAN+rVV10", "program": "dft", "energy_above_hull_meV_per_atom": 51, "magnetic_order": "none"}, "run_times": {"this_property": ["r²SCAN+rVV10 single point with band energies, 6 runs (10 atoms, 72 k-points): from 8 s (bands at 48 k-points) to 26 s (bands at 320 k-points) on 16 vCPUs (AMD EPYC), summing to 2.0 min.", "r²SCAN+rVV10 single point with band energies (10 atoms, 72 k-points, bands at 1 k-point): 11 s on 4 vCPUs (AMD EPYC).", "BoltzTraP2, band interpolation and Boltzmann transport (10 atoms, 3 bands, 811 irreducible k-points): 27 s on 4 vCPUs (AMD EPYC).", "Together these used 34 vCPU-minutes."]}}